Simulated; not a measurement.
{"fragment": "Ir(CH2CHCH2)(CO)3", "formula": "IrC6H5O3", "covered_by": "CO*, 14 in the cell, or 7.7 a nm²", "face": "Ir(211)", "about": "Part of a network of reactions for the thermal atomic layer deposition of Ir on itself. The slab was cut from the crystal at rev-vdW-DF2's lattice (a = 3.859 Å), and is 8.5 Å thick, with its lowest 50% of atoms held. It has (111) terraces three atoms wide, between (100) steps. In rev-vdW-DF2's tests of this slab with Cl, CO and an adatom, a finer k-mesh than the energies' moved an energy of adsorption by up to 0.008 eV (0.4%), a wider cell (where the site was the same) by 0.009 eV (0.5%), and more held layers by 0.02 eV (1.2%), where the percentages are of those energies' mean size.", "method": "Plane-wave PAW DFT in our DFT code. rev-vdW-DF2 made the structures and vibrations, from starts that learned potentials proposed, and r²SCAN+rVV10, optB88-vdW and RPBE are single points on those structures. optB88-vdW is close kin to rev-vdW-DF2, so their agreement shows little. RPBE has no dispersion, so it binds large fragments too weakly, to the slab and to each other. A star marks what is adsorbed. Energies are electronic, with no zero-point energy unless they say so. PET-MAD ran with D3 dispersion. The slab is Ir120, with its lowest 60 atoms held, in a cell of 1.82 nm² by 30 Å, with a dipole correction. Its k-mesh is 2×2 shifted for structures and 2×2 shifted for energies, which are extrapolated from a Gaussian smearing of 0.2 eV. Each energy had a search for lower electronic states. rev-vdW-DF2's also tested for a magnet, and the other methods have spin only where it found one. In a bond or a structure the slab's atoms are marked (s) and the layer's (l), and z is from the slab's highest atom under the layer alone. Atoms count as bonded within 1.22 times the sum of their covalent radii plus 0.1 Å, and hollows of different stacking aren't told apart. Wavenumbers are with the slab held still, so by the reduced mass the stretch of a bond to one of its atoms is too low, by up to about half where that atom is much the lighter. The layer is held still too, so the stretch of a heavy atom's bond to one of its light atoms can be several times too low. The layer's copies are spectators, and whatever the equation names is added to them. Every structure has that same count, which stay whole on the slab but are arranged anew, and its energy is taken against the layer alone, as its own search arranged it, which needn't be the lowest way. What is added can squeeze the spectators into the rest of a small cell, which can cost more than on a wide face at this coverage. Only a metal atom that is added, bare or in a complex, may bond to spectators, and not if one of its ligands is their like. Any other bond to one counts as another species, and so as another step. Whether such a layer would form, or last at a process's temperature, isn't tested here.", "the_layer_alone_in_rev-vdW-DF2": {"copies_by_their_bonds": {"C to 1 Ir": 14}}, "known_errors": ["Against 9 binding energies of H, O and small molecules on Ru, Rh and Ir, derived from measurements, the mean absolute error was 0.33 eV (29% of the mean size) in rev-vdW-DF2, 0.49 (43%) in r²SCAN+rVV10, 0.33 (29%) in optB88-vdW and 0.29 (25%) in RPBE. In rev-vdW-DF2, all of them were too strong. RPBE's error is mostly that of NH₃ and two alkanes, which it binds too weakly or not at all. In rev-vdW-DF2, 7 differences between them of over 0.2 eV (0.61 on average) were 25% off, and 100% had the right sign. So rev-vdW-DF2 missed our pass mark (0.2 eV and 25%, with differences under 50% off and 85% right in sign). Trends between faces are barely tested. No measured case had a halogen, a precursor or a large ligand, or was on Mo or a compound.", "In all 26 whole reactions that were checked against tabulated enthalpies (of metal halides, carbonyls and RuO₄), all four methods put the way from the gaseous precursor to the film too far uphill, by a mean 1.6 to 1.9 eV a molecule (47% to 57% of the mean size). Their spread doesn't show this error, and how it's shared among the steps is unknown.", "That check is of clean faces. Among spectators only two values were checked, water's binding among O on Ru and CO's barrier to burning among O on Rh (with 0.44 of a layer, against the measured 0.5), and the mean absolute error was 0.18 eV (20% of the mean size) in rev-vdW-DF2, 0.33 (37%) in r²SCAN+rVV10, 0.18 (21%) in optB88-vdW and 0.27 (30%) in RPBE. These are too few for a pass.", "A lower arrangement may exist. A fragment that is no step's reactant has seldom had such a start.", "Of 161 random states and tops on covered faces, a search twice as long from another seed found one lower by over 0.1 eV for 29 (18%), by 1.12 eV at most, and only a higher one for 25. It found one for 1 of the 2 that had none.", "In 14 random cases with no spin in the narrower cells, VASP's r²SCAN+rVV10 gave the saddles' heights over their two ends within 0.008 eV of this program's on average (1.0% of their mean size), and 0.04 eV at worst."], "search": "The learned potential PET-MAD relaxed 56 starts, and then 32 changes to the lowest. The starts brought the free molecule down onto the layer or into a hole in it, or took its poses from the clean face, so a lower form may lie behind a barrier. One more had DFT's state on the clean face, held while the spectators settled. Some were set aside, as it broke up (8 starts). Another learned potential relaxed the lowest again. DFT relaxed 7 of the proposed structures. The given state is from one that was taken from the path of a step.", "reaction": "Ir(CH2CHCH2)(CO)3(g) → Ir(CH2CHCH2)(CO)3*", "its_energy_eV": {"covered": {"rev-vdW-DF2": -2.76, "r²SCAN+rVV10": -3.51, "optB88-vdW": -2.71, "RPBE": 0.75, "range": "4.26 eV, 175% of their mean size (0.80 eV without RPBE)", "signs": "differ, but only by RPBE's"}, "clean": {"rev-vdW-DF2": -4.56, "r²SCAN+rVV10": -5.27, "optB88-vdW": -4.42, "RPBE": -2.2}}, "rise_from_the_clean_face_eV": {"rev-vdW-DF2": 1.8, "r²SCAN+rVV10": 1.76, "optB88-vdW": 1.71, "RPBE": 2.96, "range": "1.25 eV, 61% of their mean size (0.09 eV without RPBE)", "signs": "agree"}, "entrance": "PET-MAD pressed the molecule through the layer onto the slab and lifted it off in several ways, and DFT relaxed only the highest point of the lowest one or two, with the height of its centre held and springs that keep its bonds from stretching far, which can raise it. A point whose layer then moved by over 0.8 Å is passed over, so the easiest way in may be lower. It lay 5.2 Å from the slab, and at -0.19 eV against the free molecule in rev-vdW-DF2. So no clear barrier over the gas was seen, but the potential may hide one further in.", "in_rev-vdW-DF2": {"bonded": "Ir to 4 Ir; C to 1 Ir (×3); C to 2 Ir; H to 1 Ir", "bonded_on_the_clean_face": "Ir to 4 Ir; C to 2 Ir; C to 1 Ir (×4)", "bonds_to_the_slab_Å": {"Ir1–Ir(s)": [2.79, 2.81, 2.91, 2.98], "C2–Ir(s)": [2.16], "C5–Ir(s)": [2.2, 2.22], "H6–Ir(s)": [1.83], "C10–Ir(s)": [1.94], "C14–Ir(s)": [2.02]}, "own_bonds_Å": {"C2–C5": 1.44, "C5–H6": 1.2, "Ir1–C7": 2.16, "C5–C7": 1.47, "Ir1–C10": 2.2, "C10–O11": 1.18, "Ir1–C12": 1.87, "C12–O13": 1.15, "Ir1–C14": 2.03, "C14–O15": 1.18}, "bader_charge_e": -0.2, "bader_charges_e": {"Ir1": 0.47, "C2": -0.1, "C5": -0.17, "C7": -0.08, "C10": 0.82, "O11": -1.08, "C12": 1.02, "O13": -1.06, "C14": 0.83, "O15": -1.08}, "work_function_eV": {"the_layer_alone": 6.36, "with_it": 6.16}, "wavenumbers_cm-1": "57 64 78 96 103 114 141 170 219 224 261 268 313 367 385 394 396 422 437 463 472 485 517 548 565 765 773 907 942 987 1019 1135 1155 1266 1304 1405 1432 1771 1780 1991 2038 2970 3036 3091 3125", "to_the_nearest_spectators_Å": ["H9–O(l) 2.34", "H4–O(l) 2.37", "H6–C(l) 2.68"], "structure_Å": "Ir1 0.00 0.00 1.20; C2 -3.42 -0.17 2.04; H3 -4.51 -0.10 2.11; H4 -2.96 -0.84 2.77; C5 -2.71 1.02 1.67; H6 -3.49 1.95 1.67; C7 -1.37 1.34 2.19; H8 -1.32 1.26 3.29; H9 -1.05 2.34 1.91; C10 1.25 -1.80 1.00; O11 1.33 -2.72 1.74; C12 0.19 -0.54 2.98; O13 0.31 -0.86 4.08; C14 1.27 1.58 1.37; O15 1.63 2.14 2.35; Ir(s) -0.51 -0.01 -1.54; Ir(s) 1.41 1.75 -0.64; Ir(s) 1.90 -0.98 -0.63; Ir(s) -2.70 -0.44 0.03; Ir(s) -3.26 2.21 -0.12; O(l) -0.17 4.49 2.18; O(l) -1.89 -2.94 2.98; C(l) -3.41 4.62 1.79"}, "doubts": ["Some of these results are doubtful; see the notes after them."], "notes_on_the_results": {"doubts": ["In rev-vdW-DF2 3 of 7 starts of Ir(CH2CHCH2)(CO)3* didn't stay as they were. The lowest of those became Ir(CH2CHCH2)(CO)2* + CO*, 0.14 eV below the given state, which may be short-lived.", "On PET-MAD 8 of 56 starts of Ir(CH2CHCH2)(CO)3* broke up, so it may split where it reaches the slab, as most of those starts put it in a ready hole in the layer. Its state is only the lowest that stayed whole.", "In rev-vdW-DF2 2 of 6 starts of Ir(CH2CHCH2)(CO)3* on the clean face didn't stay as they were. The lowest of those became Ir(CH2CHCH2)(CO)* + 2 CO*, 1.50 eV below the given state, which may be short-lived.", "On PET-MAD 45 of 112 starts of Ir(CH2CHCH2)(CO)3* on the clean face broke up, so it may split as it lands. Its state is only the lowest that stayed whole."]}, "run_times": ["a search for a fragment's layers with the learned potential PET-MAD (196 atoms): 5,091 s on 16 vCPUs (AMD EPYC).", "anneals by molecular dynamics, and relaxations with a learned potential, and not DFT (148 atoms): 40 s on one shared H100.", "relaxations with a learned potential, and not DFT, 2 runs (148 to 163 atoms): 1 to 2 s each on one shared H100.", "rev-vdW-DF2 relaxation of a slab in our DFT code, 11 runs (148 to 163 atoms): 504 to 5,307 s each on 16 vCPUs (AMD EPYC, Intel Xeon).", "rev-vdW-DF2 single point on a slab in our DFT code, with a search for lower electronic states, 6 runs (148 to 163 atoms): 107 to 1,260 s each on 16 vCPUs (AMD EPYC, Intel Xeon).", "a search for a fragment's poses with the learned potential PET-MAD (135 atoms): 3,996 s on 16 vCPUs (Intel Xeon).", "a search for a fragment's poses among spectators with the learned potential PET-MAD (163 atoms): 1,888 s on 16 vCPUs (AMD EPYC).", "a search for spectators' places around a held fragment with the learned potential PET-MAD (163 atoms): 240 s on 16 vCPUs (AMD EPYC).", "r²SCAN+rVV10 single point on a slab in our DFT code, with a search for lower electronic states, 4 runs (148 to 163 atoms): 326 to 1,286 s each on 16 vCPUs (AMD EPYC, Intel Xeon).", "optB88-vdW single point on a slab in our DFT code, with a search for lower electronic states, 4 runs (148 to 163 atoms): 122 to 264 s each on 16 vCPUs (AMD EPYC, Intel Xeon).", "RPBE single point on a slab in our DFT code, with a search for lower electronic states, 4 runs (148 to 163 atoms): 79 to 245 s each on 16 vCPUs (AMD EPYC, Intel Xeon).", "a run of our DFT code that needed more memory (163 atoms): 860 s on 16 vCPUs (AMD EPYC).", "rev-vdW-DF2 single point on a slab in our DFT code, with a search for lower electronic states (163 atoms): 334 s on 32 vCPUs (AMD EPYC).", "rev-vdW-DF2 force constants of an adsorbate by finite differences in our DFT code, 3 runs (163 atoms): 1,538 to 2,461 s each on 16 vCPUs (AMD EPYC, Intel Xeon).", "rev-vdW-DF2 relaxation with a molecule's height held in our DFT code, with the learned potential PET-MAD choosing the steps, 2 runs (163 atoms): 570 to 1,562 s each on 16 vCPUs (AMD EPYC, Intel Xeon)."]}